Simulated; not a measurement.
{"formula": "Sr2Pd6P", "space_group": "C2/m", "property": "orbital make-up of the electronic states", "method": {"name": "r²SCAN, with Löwdin's projections of the states", "program": "our DFT code", "known_error": "In our tests on 61 crystals, our DFT code and VASP agreed within 0.05 eV on a centre and 1 point on a share nine times in ten, but another choice of orbitals often changes a share by 10 to 60% of itself, and typically moves a centre by 0.1 eV, or by 0.3 for an early metal's d and 0.7 for a metal's p."}, "notes": ["Our DFT code projects the states on free atoms' orbitals, made orthogonal by Löwdin's method, and our own script averages over energy, so counts and shares are approximate.", "A shell's centre is the mean energy of the middle 80% of its filled states, over all its element's atoms, and its marks are the means around their 10% and 90% points. Its count includes its share of the bonds, so a formally empty shell has one too.", "Energies are from the Fermi level, and states are counted down to −12 eV, or −17 for P 3p. A shell may have gaps between its marks, so its centre is a mean and needn't be a level. Weight in a distant band can pull a mark far out, and the centre too.", "Densities of states are of both spins, and are converged to about 5%, except beside narrow peaks and in dips. Those at the Fermi level are averaged over about 0.1 eV, so beside a steep edge they take in its tail.", "The rest of the states lies in shells that aren't named, such as most elements' outer s, or in no orbital, as between the atoms. Most metals' empty p shells aren't projected on, so their neighbours' counts and shares take in part of that weight.", "The empty d shell of Sr is projected on for the shares, and not for the counts.", "The d shell of Sr is wide enough to take in part of the neighbours' states, so its weight at the Fermi level can be too high."], "values": {"filled_shells": {"Pd 4d": {"electrons_per_atom": 9.4, "centre_eV": -2.9, "lower_mark_eV": -4.4, "upper_mark_eV": -1.5}, "P 3p": {"electrons_per_atom": 3.6, "centre_eV": -4.89, "lower_mark_eV": -6.3, "upper_mark_eV": -0.9}}, "states_at_the_fermi_level_per_eV_per_atom": 0.46, "mean_states_per_eV_per_atom_in_ranges_from_the_fermi_level": {"−1.5 to 0 eV": 0.57, "−0.3 to 0 eV": 0.36, "0 to 0.3 eV": 0.53, "0 to 1.5 eV": 0.34}, "shares_at_the_fermi_level_percent": {"Pd 4d": 44, "P 3p": 19, "Sr 4d": 13, "the rest": 23}, "states_at_the_fermi_level_per_eV_per_atom_of_its_element": {"Sr 4d": 0.28, "Pd 4d": 0.31, "P 3p": 0.79}}, "structure": {"cell": {"a": 10.163, "b": 5.791, "c": 5.899, "beta": 106.37}, "sites": [["Sr", "4i", 0.3674, 0, 0.1822], ["Pd", "4i", 0.1161, 0, 0.7028], ["Pd", "8j", 0.1392, 0.249, 0.3001], ["P", "2a", 0, 0, 0]], "relaxed_in": "r²SCAN", "starting_structure": "a calculated one from the Alexandria database"}, "ground_state": {"method": "r²SCAN", "program": "our DFT code", "energy_above_hull_meV_per_atom": 79, "magnetic_order": "none"}, "notes_on_the_results": {"notes": ["Within 1.5 eV of the Fermi level the density of states, per eV and atom and averaged over about 0.1 eV, is highest (1.55) at the lower end of that range. Within 1.5 eV of the Fermi level it is lowest (0.11) at +0.85 eV."]}, "run_times": {"this_property": ["Our DFT code, r²SCAN single point with density of states, 2 runs (9 atoms, 7×7×7 k-mesh, 2,352-point k-mesh for the density of states): 34 to 45 s each on 16 vCPUs (AMD EPYC).", "Of these, the runs added for the analysis of the shells (methods run: r²SCAN) used 9.1 vCPU-minutes.", "Of these, the runs added for the analysis of the Fermi level (methods run: r²SCAN) used 12 vCPU-minutes.", "A calculation may also rest on runs that weren't added for it."]}}